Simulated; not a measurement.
{"property": "core-level binding energies and their shifts (XPS)", "surface": "bare AlN(10-10)", "species": "SiMe3(NMe2) ((dimethylamino)trimethylsilane), after a reaction on the surface. It is split into C4H12NSi (bonded to the surface's Al and N) and CH3 (bonded to the surface's Al). Within the adsorbate 1 Si–C bond opened.", "structure_from": "r²SCAN+rVV10 in our DFT code relaxed it, after a search with a learned potential. That search was for the whole adsorbate and met this product on the way, so other products may lie lower, and the barrier to it wasn't calculated. In that functional it lies at -3.76 eV from the clean slab and the free adsorbate.", "series": ["Core levels of the products of the adsorption of trimethylsilyl compounds, Me3SiX, on bare AlN(10-10), changing the group X", "Core levels of the products of the adsorption of SiMe3(NMe2) on the bare nonpolar faces of hexagonal semiconductors, changing the compound", "Core levels of the products of the adsorption of SiMe3(NMe2) on AlN(10-10), changing how the surface is ended"], "slab": "The slab was cut from the bulk crystal, with 4 bilayers and a bare, relaxed back. The lowest 2 are held. Here its cell has 48 Al, 49 N, Si, 5 C and 15 H in all, on 0.93 nm², which makes 1.08 of the added species per nm².", "definition": "A binding energy is the energy that takes one electron out of that atom's core shell, with the other electrons relaxed and the nuclei held, as in the main line of an X-ray photoelectron spectrum (XPS). It counts from the clean face's vacuum level, with the substrate's own lines held where they are on the clean face, as spectra are aligned in practice. A measured spectrum counts from the sample's Fermi level, and so lies several eV lower, so it's the distances between the lines here, the substrate's included, that compare with one. A shift is this line less the other, so that a positive one is a higher binding energy. Its initial-state part is the change in the depth of the shell's Kohn–Sham level without a hole, and its final-state part is the rest, which is negative where the hole is better screened. Satellites, multiplets and vibrations are left out.", "method": "Plane-wave PAW DFT in VASP 6.6.1, in r²SCAN, HSE06 and PBEsol, all on that one structure, with a cutoff of 450 eV, real-space projectors, Gaussian smearing of 0.05 eV, the Γ point, and the Coulomb kernel cut off across the vacuum. The PAW files are Al_GW, N_GW, Si_GW, C and H. Each energy is the difference of two self-consistent total energies, with and without the hole (ΔSCF). The hole is spherical and has no spin, and the rest of the core is frozen. The runs have no spin. The electron leaves the slab. Our own classical correction turns the thin slab, with a hole in every cell, into a thick solid with one hole. It treats the hole as a charge in a layered dielectric (after Komsa and Pasquarello, Phys. Rev. Lett. 110, 095505, 2013), whose permittivity is the slab's own answer to a field in r²SCAN. With a hole the bands' fillings are held, with few or no empty bands, so VASP's warnings of too few bands and of their order are expected. The energy is minimised until a step gains under 3 meV, or for at most 16 steps (twice, if those still gain over 30), in PBEsol from the ground state's orbitals, and then in each other functional from the last one's. That aims at the state which grows out of the ground state, though where the hole pulls an empty level down, electrons can drift into it. Charges are Bader's, from critic2, and count the hole's own. They're only a rough guide to a shift, since a hole makes its atom's basin swell, and the border between two atoms of one element moves easily. So a species' gain of Bader electrons overstates what the hole draws from the slab, most of all where its atom is bonded to the surface. A bond here is a distance within about 0.4 Å of the sum of two covalent radii. For H that is 0.3 Å, so a line's fragment may be named without an H that bridges to the surface.", "scale": "The calculation gives only differences, so each functional is made to match one measured line of each element, which no shift depends on: Si 2p3/2 at 107.1 eV in SiH4 gas (our estimate from the 107.3 eV that Ozaki et al., 2016 give for Si 2p, which we take for the doublet's centre); N 1s at 405.52 eV in NH3 gas (as given by Jana and Herbert, 2023); C 1s at 290.84 eV in CH4 gas (as given by Wang and Chong, 2025); Al 2p3/2 at 72.7 eV from the Fermi level in aluminium (as given by Preobrajenski et al., 2021), with HSE06 made to match r²SCAN on AlCl3 gas instead. ", "known_errors": "Our lab check was on OH, water and small molecules on oxides, half of them on TiO₂. r²SCAN missed 14 measured shifts between two lines of one element in one sample by 0.30 eV on average, or 11% of their mean size (HSE06 by 0.31 eV and PBEsol by 0.29 eV), and by 1.1 at most, and had the right sign in 14 of the 14 of 0.2 eV or more. It missed 4 distances between lines of unlike elements by 0.34 eV on average, or 0.16% (HSE06 by 0.26 eV and PBEsol by 0.53 eV), and by 0.5 at most. That met our own marks. It had no case like this one, with such a species on this sort of substrate, so these values' errors may be larger. The scale of Al is set in a metallic crystal, and carries over to other materials less well. On such scales r²SCAN's binding energies of gases were off from measurements by -0.1 to +0.1 eV for Sn, -1.2 to -0.3 eV for Ti, -1.1 to -0.3 eV for Cr, +0.3 to +0.4 eV for Fe and +0.2 to +0.9 eV for Co (at most 0.3%), and no other element was tested. A distance between such a line and another element's has that error too, and shifts between like compounds should be surer. On the molecules by which we chose the PAW files, r²SCAN's shifts differed on average from those of all-electron PySCF, whose whole core relaxes, by 0.18 eV for Si (7%; 6 molecules; 0.11 eV in the final-state part alone), 0.04 eV for N (1%; 8 molecules; 0.02 eV in the final-state part alone), 0.05 eV for C (1%; 10 molecules; 0.03 eV in the final-state part alone) and 0.15 eV for Al (6%; 6 molecules; 0.09 eV in the final-state part alone). In tests on a few insulators and semiconductors, a line moved by 0.03 eV on average and 0.16 at most with the holes twice as far apart, at the same coverage (21 holes, in PBEsol); by 0.03 eV on average and 0.10 at most with a thicker slab (9 holes, in PBEsol); by 0.01 eV on average and 0.08 at most with a finer k-mesh (15 holes, in PBEsol); by 0.03 eV on average and 0.13 at most with a cutoff of 600 eV and exact projectors (9 holes, in r²SCAN). Between our thin slabs of one compound, the distance of the substrate's own lines from each other varies by up to about 0.4 eV (0.7 in SrTiO₃). No shift of a surface species from a free molecule was checked against measurements, and such a one also has the error of the face's vacuum level. The lines are for this coverage, and include the field of the species in the other cells. In three PBEsol tests outside metals, a quarter of the coverage moved a line by 0.14 to 0.37 eV, or 14 to 27% of the species' change to the vacuum level. A line also depends on its structure: bonds 0.02 Å shorter moved one molecule's Hf 4f by 0.22 eV.", "substrate": {"about": "Its own lines are of a hole on one atom near the clean slab's middle, which is only 4 Å under its outermost atoms, moved by their initial-state shifts to the mean of that element's atoms there.", "binding_energy_eV": {"Al 2p3/2": {"r²SCAN": 77.53, "HSE06": 77.4, "PBEsol": 77.48}, "N 1s": {"r²SCAN": 401.11, "HSE06": 401.12, "PBEsol": 401.35}}, "electronic_permittivity_in_the_slab's_middle_in_r²SCAN": 4.3, "change_of_the_vacuum_level_from_the_clean_face's_in_r²SCAN_eV": -0.8}, "lines": [{"line": "Si 2p3/2", "atom": "Si1", "which_is": "Si in C4H12NSi, bonded to 2 C and N, and to N of the surface", "atoms_like_it_with_itself": 1, "bond_lengths_ang": {"C": [1.87, 1.87], "N": [1.87], "surface N": [1.75]}, "height_over_the_clean_face's_outermost_heavy_atom_ang": 1.8, "binding_energy_eV": {"r²SCAN": 106.3, "HSE06": 106.31, "PBEsol": 106.25}, "shifts": [{"from": "free SiMe3(NMe2)'s Si bonded to N and 3 C", "eV": {"r²SCAN": 0.44, "HSE06": 0.43, "PBEsol": 0.39}, "initial-state_part_in_r²SCAN_eV": 1.68, "final-state_part_in_r²SCAN_eV": -1.24}], "in_r²SCAN": {"bader_charge_without_and_with_the_hole_e": [2.88, 2.22], "species'_gain_of_bader_electrons_with_the_hole": 0.38, "correction_for_the_hole's_images_already_included_eV": 3.72}}, {"line": "N 1s", "atom": "N2", "which_is": "N in C4H12NSi, bonded to 2 C and Si, and to Al of the surface", "atoms_like_it_with_itself": 1, "bond_lengths_ang": {"C": [1.49, 1.49], "Si": [1.87], "surface Al": [2.0]}, "height_over_the_clean_face's_outermost_heavy_atom_ang": 1.8, "binding_energy_eV": {"r²SCAN": 404.77, "HSE06": 404.81, "PBEsol": 404.88}, "shifts": [{"from": "the substrate's own line", "eV": {"r²SCAN": 3.66, "HSE06": 3.69, "PBEsol": 3.53}, "initial-state_part_in_r²SCAN_eV": 2.97, "final-state_part_in_r²SCAN_eV": 0.69}, {"from": "free SiMe3(NMe2)'s N bonded to 2 C and Si", "eV": {"r²SCAN": 1.04, "HSE06": 1.04, "PBEsol": 0.99}, "initial-state_part_in_r²SCAN_eV": 2.41, "final-state_part_in_r²SCAN_eV": -1.37}], "in_r²SCAN": {"bader_charge_without_and_with_the_hole_e": [-1.59, -1.37], "species'_gain_of_bader_electrons_with_the_hole": 0.17, "correction_for_the_hole's_images_already_included_eV": 3.72}}, {"line": "C 1s", "atom": "C3", "which_is": "C in CH3, bonded to 3 H, and to Al of the surface", "atoms_like_it_with_itself": 1, "bond_lengths_ang": {"H": [1.09, 1.1, 1.1], "surface Al": [1.99]}, "height_over_the_clean_face's_outermost_heavy_atom_ang": 2.0, "binding_energy_eV": {"r²SCAN": 288.02, "HSE06": 288.03, "PBEsol": 288.13}, "shifts": [{"from": "free SiMe3(NMe2)'s C bonded to 3 H and Si", "eV": {"r²SCAN": -1.65, "HSE06": -1.67, "PBEsol": -1.61}, "initial-state_part_in_r²SCAN_eV": -0.2, "final-state_part_in_r²SCAN_eV": -1.45}], "in_r²SCAN": {"bader_charge_without_and_with_the_hole_e": [-0.71, -1.37], "species'_gain_of_bader_electrons_with_the_hole": 0.18, "correction_for_the_hole's_images_already_included_eV": 3.71}}, {"line": "C 1s", "atom": "C4", "which_is": "C in C4H12NSi, bonded to 3 H and N", "atoms_like_it_with_itself": 2, "bond_lengths_ang": {"H": [1.09, 1.09, 1.09], "N": [1.49]}, "height_over_the_clean_face's_outermost_heavy_atom_ang": 2.5, "binding_energy_eV": {"r²SCAN": 291.16, "HSE06": 291.17, "PBEsol": 291.08}, "shifts": [{"from": "free SiMe3(NMe2)'s C bonded to 3 H and N", "eV": {"r²SCAN": -0.01, "HSE06": 0.0, "PBEsol": -0.06}, "initial-state_part_in_r²SCAN_eV": 1.39, "final-state_part_in_r²SCAN_eV": -1.4}], "in_r²SCAN": {"bader_charge_without_and_with_the_hole_e": [0.27, -0.81], "species'_gain_of_bader_electrons_with_the_hole": 0.15, "correction_for_the_hole's_images_already_included_eV": 3.78}}, {"line": "C 1s", "atom": "C5", "which_is": "C in C4H12NSi, bonded to 3 H and Si", "atoms_like_it_with_itself": 2, "bond_lengths_ang": {"H": [1.09, 1.09, 1.09], "Si": [1.87]}, "height_over_the_clean_face's_outermost_heavy_atom_ang": 2.8, "binding_energy_eV": {"r²SCAN": 289.17, "HSE06": 289.18, "PBEsol": 289.21}, "shifts": [{"from": "free SiMe3(NMe2)'s C bonded to 3 H and Si", "eV": {"r²SCAN": -0.5, "HSE06": -0.51, "PBEsol": -0.52}, "initial-state_part_in_r²SCAN_eV": 0.72, "final-state_part_in_r²SCAN_eV": -1.22}], "in_r²SCAN": {"bader_charge_without_and_with_the_hole_e": [-0.77, -1.44], "species'_gain_of_bader_electrons_with_the_hole": 0.15, "correction_for_the_hole's_images_already_included_eV": 3.87}}, {"line": "Al 2p3/2", "atom": "Al6", "which_is": "surface Al bonded to 3 N, and to C of the species", "atoms_like_it_with_itself": 1, "bond_lengths_ang": {"N": [1.9, 1.9, 2.0], "species C": [1.99]}, "height_over_the_clean_face's_outermost_heavy_atom_ang": 0.2, "binding_energy_eV": {"r²SCAN": 77.97, "HSE06": 77.87, "PBEsol": 77.9}, "shifts": [{"from": "the substrate's own line", "eV": {"r²SCAN": 0.44, "HSE06": 0.46, "PBEsol": 0.41}, "initial-state_part_in_r²SCAN_eV": 0.3, "final-state_part_in_r²SCAN_eV": 0.14}], "in_r²SCAN": {"bader_charge_without_and_with_the_hole_e": [2.37, 2.55], "correction_for_the_hole's_images_already_included_eV": 3.48}}, {"line": "N 1s", "atom": "N7", "which_is": "surface N bonded to 3 Al, and to Si of the species", "atoms_like_it_with_itself": 1, "bond_lengths_ang": {"Al": [1.95, 1.95, 2.0], "species Si": [1.75]}, "height_over_the_clean_face's_outermost_heavy_atom_ang": 0.2, "binding_energy_eV": {"r²SCAN": 402.08, "HSE06": 402.11, "PBEsol": 402.26}, "shifts": [{"from": "the substrate's own line", "eV": {"r²SCAN": 0.98, "HSE06": 0.99, "PBEsol": 0.9}, "initial-state_part_in_r²SCAN_eV": 0.83, "final-state_part_in_r²SCAN_eV": 0.15}], "in_r²SCAN": {"bader_charge_without_and_with_the_hole_e": [-2.38, -1.77], "correction_for_the_hole's_images_already_included_eV": 3.52}}, {"line": "Al 2p3/2", "atom": "Al8", "which_is": "surface Al bonded to 3 N, and to N of the species", "atoms_like_it_with_itself": 1, "bond_lengths_ang": {"N": [1.78, 1.88, 1.88], "species N": [2.0]}, "height_over_the_clean_face's_outermost_heavy_atom_ang": -0.1, "binding_energy_eV": {"r²SCAN": 77.63, "HSE06": 77.53, "PBEsol": 77.57}, "shifts": [{"from": "the substrate's own line", "eV": {"r²SCAN": 0.1, "HSE06": 0.12, "PBEsol": 0.08}, "initial-state_part_in_r²SCAN_eV": -0.03, "final-state_part_in_r²SCAN_eV": 0.13}], "in_r²SCAN": {"bader_charge_without_and_with_the_hole_e": [2.39, 2.69], "correction_for_the_hole's_images_already_included_eV": 3.44}}], "agreement_of_the_functionals": {"shifts_whose_sign_they_agree_on": 7, "shifts_whose_sign_they_disagree_on": 0, "other_shifts_within_0.1_eV_of_zero_in_one_or_more": 2, "their_mean_span": "0.06 eV, or 7% of the shifts' mean size"}, "clean_face's_top_atoms'_binding_energies_in_r²SCAN_eV": ["N bonded to 3 Al, 0.0 Å deep: 400.17", "Al bonded to 3 N, 0.2 Å deep: 78.31", "Al bonded to 4 N, 0.8 Å deep: 77.14", "N bonded to 4 Al, 0.8 Å deep: 401.69"], "structure": {"about": "In Å, with z along the outward normal. The atoms with lines are numbered, and the rest of the species and the slab's nearest atoms follow.", "cell_ang": [[10.556, 0.0, 0.0], [-4.685, 8.773, 0.0], [0.0, 0.0, 23.0]], "atoms": ["Si1 0.00 0.00 0.00", "N2 -0.90 1.64 -0.04", "C3 1.59 -2.95 0.16", "C4 -0.17 2.76 0.62", "C5 -1.12 -1.11 0.99", "Al6 1.21 -2.27 -1.68", "N7 0.27 -0.51 -1.65", "Al8 -1.21 2.26 -1.91", "H 1.14 -3.94 0.24", "H 2.67 -3.13 0.22", "H 1.31 -2.39 1.04", "C 1.55 0.35 0.98", "H 2.14 -0.56 1.08", "H 1.29 0.68 1.99", "H 2.20 1.08 0.50", "H -1.27 -0.70 1.99", "H -0.67 -2.09 1.10", "H -2.09 -1.27 0.51", "C -2.25 1.61 0.59", "H -2.82 0.76 0.22", "H -2.78 2.54 0.34", "H -2.17 1.51 1.67", "H 0.87 2.80 0.26", "H -0.13 2.61 1.70", "H -0.67 3.70 0.39", "N -2.05 3.83 -1.93", "N -2.23 0.90 -2.70", "N 0.49 2.36 -2.70", "N 0.10 -3.43 -2.69", "N 2.79 -1.99 -2.69", "Al -1.38 -0.78 -2.65", "Al 1.41 0.71 -2.65", "N 3.03 0.91 -1.85", "N -2.44 -2.02 -1.85", "Al -3.96 0.86 -2.10", "Al 1.49 3.77 -2.10", "Al -3.69 3.65 -2.65", "Al -0.98 5.10 -2.65", "N -4.79 2.40 -1.87", "Al -2.53 1.48 -4.52", "Al 0.18 2.93 -4.52", "N 0.67 5.31 -1.87", "Al 3.85 -0.64 -2.08", "Al -1.61 -3.56 -2.07", "Al -0.17 -2.92 -4.50", "Al 2.52 -1.48 -4.50", "N -1.07 -1.25 -4.47", "N 1.63 0.19 -4.47", "N -3.44 3.13 -4.51"]}, "run_times": ["the ground state of a slab in VASP, in PBEsol and then r²SCAN and then HSE06, with its answer to a field (118 atoms): 915 s on 16 vCPUs (AMD EPYC).", "a core hole of a slab in VASP, in PBEsol and then r²SCAN and then HSE06, 8 runs (118 atoms): 233 to 436 s each on 16 vCPUs (AMD EPYC, Intel Xeon)."]}